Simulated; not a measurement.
{"formula": "V5Cr4Zn", "space_group": "P4/mmm", "property": "electric field gradients and quadrupole couplings", "method": {"name": "r²SCAN", "program": "dft", "known_error": "In our tests on 74 crystals, none a known magnet or with a U, 83 quadrupole couplings lay typically 10% from the measured ones, but small ones can be far off, and in four salts with nearly degenerate d orbitals Fe's Mössbauer splittings were mostly 1.6 to 3 times too large."}, "notes": ["The gradients are for atoms at rest. Vzz is the tensor's principal value of largest size. A coupling is the size of eQVzz/h, for the isotope's tabulated quadrupole moment Q (Stone, IAEA, INDC(NDS)-0833, 2021). A site's number counts its element's sites in the structure's order.", "The gradients are those of the magnetic state, whose order, uneven filling of the orbitals or slight distortion can give a site a gradient or an asymmetry that the structure's symmetry forbids. Where it makes a site's atoms differ, the largest is given. An NQR line leaves out the hyperfine field of that order, which would split it.", "The remaining notes are on the crystal's structure and ground state.", "r²SCAN puts the magnetic metals Cr, Fe and Co too low in energy beside many of their compounds, so one that has been made can seem unstable, most of all where that element is among its competing phases.", "r²SCAN can give a metal moments that are too large, or that the real one lacks, and can choose the wrong order."], "caution": "Some of these results are doubtful; see the notes after them.", "structure": {"cell": {"a": 2.971, "c": 14.677}, "sites": [["V", "1a", 0, 0, 0], ["V", "2g", 0, 0, 0.1994], ["V", "2g", 0, 0, 0.3916], ["Cr", "2h", 0.5, 0.5, 0.0996], ["Cr", "2h", 0.5, 0.5, 0.2999], ["Zn", "1d", 0.5, 0.5, 0.5]], "relaxed_in": "r²SCAN", "starting_structure": "a calculated one from the Alexandria database"}, "values": {"sites": {"V1": {"Vzz_1e21_V_per_m2": 0.13, "asymmetry": 0.0, "Vzz_axis": "along c", "isotope": "51V", "quadrupole_coupling_size_MHz": 0.168, "highest_NQR_line_MHz": 0.036}, "V2": {"Vzz_1e21_V_per_m2": -0.32, "asymmetry": 0.0, "Vzz_axis": "along c (towards a neighbouring V)", "isotope": "51V", "quadrupole_coupling_size_MHz": 0.405, "highest_NQR_line_MHz": 0.087}, "V3": {"Vzz_1e21_V_per_m2": 1.13, "asymmetry": 0.0, "Vzz_axis": "along c", "isotope": "51V", "quadrupole_coupling_size_MHz": 1.42, "highest_NQR_line_MHz": 0.304}, "Cr1": {"Vzz_1e21_V_per_m2": -0.41, "asymmetry": 0.0, "isotope": "53Cr", "quadrupole_coupling_size_MHz": 1.5, "highest_NQR_line_MHz": 0.752}, "Cr2": {"Vzz_1e21_V_per_m2": 1.21, "asymmetry": 0.0, "isotope": "53Cr", "quadrupole_coupling_size_MHz": 4.38, "highest_NQR_line_MHz": 2.19}, "Zn": {"Vzz_1e21_V_per_m2": -1.82, "asymmetry": 0.0, "isotope": "67Zn", "quadrupole_coupling_size_MHz": 5.37, "highest_NQR_line_MHz": 1.61}}}, "ground_state": {"method": "r²SCAN", "program": "dft", "energy_above_hull_meV_per_atom": 43, "magnetic_order": "antiferromagnetic"}, "notes_on_the_results": {"notes": ["At V1, a coarser mesh of k-points changes the gradient by 9%.", "At V2, a coarser mesh of k-points changes the gradient by 5%.", "By Löwdin's projections, V1's d orbitals hold 3.93 electrons, and dxy + dx²−y² − (dxz + dyz)/2 − dz² is 0.00, with z along the axis of Vzz; V2's d orbitals hold 3.91 electrons, and dxy + dx²−y² − (dxz + dyz)/2 − dz² is +0.01, with z along the axis of Vzz; V3's d orbitals hold 4.04 electrons, and dxy + dx²−y² − (dxz + dyz)/2 − dz² is +0.03, with z along the axis of Vzz. These counts move charge from anions to cations, so they compare only between sites with like neighbours, and to about 0.03 electron. A positive imbalance makes Vzz more positive, but uneven p orbitals, which aren't counted, often outweigh it.", "At Cr1, Cr2 and Zn, a coarser mesh of k-points may change the gradient by up to a quarter, or by 0.04 × 10²¹ V/m² where it is small."]}, "run_times": {"this_property": ["r²SCAN single point with electric field gradients, 2 runs (20 atoms, spin-polarised): 58 s (338 k-points) and 76 s (900 k-points) on 16 vCPUs (AMD EPYC).", "r²SCAN single point (20 atoms, 338 k-points, spin-polarised): 54 s on 16 vCPUs (AMD EPYC).", "Together these used 50 vCPU-minutes."]}}